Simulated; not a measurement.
{"formula": "RaCuO2", "space_group": "Cmcm", "property": "relaxed structure and formation energy", "method": {"name": "r²SCAN", "program": "dft", "known_error": "On oxides and halides in our tests, it missed measured formation enthalpies by 0.07 eV per atom and volumes by 1% on average."}, "notes": ["A learned potential took the relaxation's first steps, and DFT finished it. No distortion of lower symmetry was looked for, except any that an order of spins or orbitals brings, so the crystal may be unstable against one.", "The values with spin–orbit coupling rest on a further run, with no atom moved and the spins started along c. All the others leave it out.", "The hull is built from a list of measured and predicted phases of these elements, in the same method. Most of those were relaxed by a learned potential and then loosely by DFT, which in a few left the potential's cell as it was.", "In our tests the cohesive energies of 22 transition metals missed by 0.4 eV per atom on average, and a compound carries its elements' errors in proportion.", "A label such as O1 counts that element's sites, in the structure's order.", "The formation energy is relative to bcc Ra, fcc Cu and O₂ molecules.", "Nearly all the compounds of Ra from which the hull is built are copies of like elements' compounds, so a missing competing phase is likelier than usual.", "r²SCAN binds monovalent Cu in oxides too weakly against divalent Cu and the metal, by about 0.1 eV for each Cu atom in our test against measurement. So it makes Cu₂O unstable against CuO and Cu, though the real one is stable.", "Radium has no stable isotope, so this crystal is radioactive.", "Its gap is called direct or indirect in the zone of the magnetic cell, which is twice as large as the crystal's primitive cell and folds its bands.", "r²SCAN can choose the wrong magnetic order, or give one to a crystal that really has none."], "caution": "Some of these results are doubtful; see the notes after them.", "structure": {"cell": {"a": 4.151, "b": 16.72, "c": 4.071}, "sites": [["Ra", "4c", 0, 0.1624, 0.25], ["Cu", "4c", 0, 0.4396, 0.25], ["O", "4c", 0, 0.3269, 0.25], ["O", "4c", 0, 0.5512, 0.25]], "relaxed_in": "r²SCAN", "before_relaxation": {"source": "a guess, made by putting other elements into another crystal's structure, with its cell estimated from like compounds, by learned potentials and a fit to DFT's volumes", "space_group": "Cmcm", "cell": {"a": 4.134, "b": 16.284, "c": 4.225}, "sites": [["Ra", "4c", 0, 0.1573, 0.25], ["Cu", "4c", 0, 0.4383, 0.25], ["O", "4c", 0, 0.3239, 0.25], ["O", "4c", 0, 0.5515, 0.25]]}}, "values": {"formation_energy_eV_per_atom": -1.75, "energy_above_hull_meV_per_atom": 0, "cohesive_energy_eV_per_atom": 4.51, "band_gap_eV": 0.92, "gap_is_direct": false, "least_direct_gap_eV": 0.96, "density_g_per_cm3": 7.56, "volume_Å3_per_atom": 17.66, "magnetic_order": "antiferromagnetic", "kind_of_order_is_decided_in_this_method": true, "net_moment_μB_per_formula_unit": 0.0, "formation_energy_with_spin_orbit_eV_per_atom": -1.752, "band_gap_with_spin_orbit_eV": 0.91, "dimensions_of_bonding": 3, "is_polar": false, "nearest_neighbours_Å": {"Cu–O": 1.87, "Ra–O": 2.75}, "neighbours": {"Ra": "7 O (1 at 2.75, 2 at 2.79 and 4 at 2.91 Å)", "Cu": "4 O (1 at 1.87, 1 at 1.88 and 2 at 2.04 Å) [CuO₄ square, angles 86 to 94°]", "O1": "1 Cu at 1.88 Å and 5 Ra (1 at 2.75 and 4 at 2.91 Å)", "O2": "3 Cu (1 at 1.87 and 2 at 2.04 Å) and 2 Ra at 2.79 Å"}, "shortest_distances_of_other_pairs_Å": {"Cu–Cu": 2.87, "Ra–Cu": 3.37}, "lowest_mixture_of_other_formulas": [{"formula": "Ra2CuO3", "space_group": "Immm", "share_of_atoms": 0.429, "formation_energy_eV_per_atom": -2.024, "structure_is_by_analogy": true}, {"formula": "Ra2Cu3O6", "space_group": "P2/m", "share_of_atoms": 0.393, "formation_energy_eV_per_atom": -1.54, "structure_is_by_analogy": true}, {"formula": "RaCu2O2", "space_group": "I4_1/amd", "share_of_atoms": 0.179, "formation_energy_eV_per_atom": -1.419, "structure_is_by_analogy": true}], "energy_above_that_mixture_meV_per_atom": -25}, "notes_on_the_results": {"notes": ["Through its 7 O, Ra shares faces with 2 Ra, edges with 6 Ra and 4 Cu, and corners with 4 Ra and 3 Cu. Through its 4 O, Cu shares edges with 4 Ra and 2 Cu, and corners with 3 Ra and 2 Cu (Cu–O–Cu 171°).", "Another structure of this formula, one built by analogy with a form of BaCuO₂, in space group P4/mmm, lies 99 meV per atom above the crystal.", "The relaxed crystal is itself among the listed phases, one built by analogy with a form of BaCuO₂.", "Without a U, the gap in r²SCAN of a compound with moments on an open d shell can be several times too narrow."]}, "run_times": {"relaxation_and_ground_state": ["The learned potential PET-MAD, first guess at the structure, which DFT may not use (8 atoms): 13 s on 4 vCPUs (Intel Xeon).", "r²SCAN single point, 11 runs: from 17 s (8 atoms, 196 k-points, light settings) to 6.2 min (16 atoms, 98 k-points, spin-polarised, light settings) on 4 vCPUs (Intel Xeon), summing to 21 min.", "r²SCAN single point, 5 runs (16 atoms, spin-polarised): from 30 s (120 k-points, light settings) to 58 s (150 k-points) on 16 vCPUs (Intel Xeon), summing to 3.4 min.", "r²SCAN relaxation, 5 runs: from 40 s (8 atoms, 270 k-points, 8 steps) to 2.0 min (16 atoms, 80 k-points, spin-polarised, 7 steps) on 16 vCPUs (Intel Xeon), summing to 6.3 min.", "r²SCAN single point with band energies, 3 runs (16 atoms, spin-polarised): from 21 s (48 k-points, bands at 13 k-points) to 1.8 min (150 k-points, bands at 131 k-points) on 16 vCPUs (Intel Xeon), summing to 2.8 min.", "r²SCAN+SOC single point with band energies (16 atoms, 48 k-points, bands at 13 k-points): 5.5 min on 16 vCPUs (Intel Xeon).", "Together these used 6.2 vCPU-hours."]}}